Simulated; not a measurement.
{"material": "amorphous Si₀.₈Al₀.₂O₁.₆₃N₀.₁₈ on GaN", "family": "amorphous insulators on GaN and silicon carbide", "design": {"channel": "GaN", "host": "Si", "guest": "Al", "share": 0.2, "nitrogen": 0.1}, "what": "one cell of amorphous Si₀.₈Al₀.₂O₁.₆₃N₀.₁₈", "formula": "Al8N8O68Si34", "method": "Quenched from the melt with the learned potential PET-MAD, which also gave the vibrations, and relaxed with its cell in r²SCAN (our DFT code). The gap with vibrations is from one snapshot, so its difference from the gap at rest is noisy. A gap is at Γ. It passes over one filled level for every 20 anions, and up to as many empty ones that are spread over fewer than ten atoms. The optical permittivity is from r²SCAN in VASP.", "check_against_measurements": {"summary": "Barriers for holes were compared with 18 photoemission values from three groups, mostly of simple oxides on GaN. A change of insulator within one group's values was 0.63 eV off, against 1.03 eV for predicting no change, but among the metal oxides alone it was hardly better than predicting no change. Barriers for electrons failed the same check (1.6 eV off, no better than no change), and oxynitrides, the interface's own dipole and the other properties are unchecked.", "properties": {"barrier for holes": {"bar": "missed, with an error in a change of 0.63 eV, where 0.5 was allowed and predicting no change gives 1.03", "least_change_taken_as_resolved": "0.65 eV"}}, "failed": {"barrier for electrons": "an error in a change of 1.63 eV, against a bar of 0.50 and 1.60 for predicting no change"}}, "known_limit": "Against 12 measured cases on GaN and SiC, ten of this method's conduction edges were within about 0.8 eV, as often high as low. MgO's was about 3 eV too low, and that of an oxide of Al and Ti 1.5 eV too high. So a change in the barrier for electrons between insulators was no better than predicting none.", "caveats": ["By our own rule, a cell is partly crystallised if its cations' strongest Bragg peak is over half a perfect crystal's. Glassy ones have 0.15 to 0.4 of it, and some lie between.", "The hybrid's gaps of these glasses can miss those of real films by about 2 eV either way. Silica's is 9.9 eV against a measured 8.9 (Afanas'ev and Stesmans, 2000), and MgO's barriers on GaN are 2.3 eV for holes and 0.1 for electrons, against a measured 1.2 and 2.8 (Supardan and colleagues, 2019)."], "quench_ps": 13.8, "partly_crystallised": false, "density_g_cm3": 2.457, "optical_permittivity_zz": 2.375, "gap_ev": {"r2scan": 5.138, "hse06": 6.115, "dielectric_dependent_pbe0": 8.502, "dielectric_dependent_pbe0_with_vibrations": 8.473}, "cations": {"Al": {"anions_around": 4.125, "median_bond_angstrom": 1.808}, "Si": {"anions_around": 4.0, "median_bond_angstrom": 1.627}}, "largest_force_left_ev_angstrom": 0.021, "structure_from_learned_potential": {"lattice_angstrom": [[11.725, 0.0, 0.0], [0.0, 11.725, 0.0], [0.0, 0.0, 11.725]], "sites_fractional": [["O", 0.6029, 0.9652, 0.6044], ["Si", 0.0426, 0.2062, 0.0712], ["Si", 0.0965, 0.8731, 0.4653], ["Al", 0.9021, 0.8754, 0.8479], ["O", 0.167, 0.6625, 0.989], ["O", 0.7362, 0.193, 0.1238], ["O", 0.4126, 0.4446, 0.7549], ["O", 0.4507, 0.0311, 0.4356], ["O", 0.592, 0.691, 0.745], ["Si", 0.8454, 0.7888, 0.4566], ["N", 0.7102, 0.6376, 0.9312], ["Si", 0.8642, 0.3776, 0.4602], ["O", 0.9566, 0.2555, 0.8265], ["N", 0.3271, 0.16, 0.2843], ["Si", 0.6446, 0.2899, 0.0815], ["Si", 0.3156, 0.9111, 0.7875], ["O", 0.5251, 0.029, 0.2258], ["Si", 0.8728, 0.5944, 0.6024], ["N", 0.9455, 0.5588, 0.01], ["Si", 0.44, 0.1399, 0.8194], ["O", 0.1007, 0.566, 0.3868], ["O", 0.8759, 0.4617, 0.5683], ["O", 0.24, 0.4583, 0.8871], ["O", 0.3386, 0.9253, 0.2609], ["O", 0.0898, 0.9743, 0.5544], ["O", 0.4104, 0.6152, 0.6019], ["Si", 0.7333, 0.2039, 0.6024], ["O", 0.079, 0.4713, 0.1932], ["Si", 0.9702, 0.4634, 0.1134], ["N", 0.4302, 0.4117, 0.5278], ["O", 0.3129, 0.5992, 0.3932], ["O", 0.4057, 0.8388, 0.7155], ["Si", 0.2488, 0.7105, 0.8924], ["O", 0.5594, 0.6772, 0.1163], ["O", 0.1181, 0.2207, 0.1823], ["O", 0.9233, 0.7262, 0.8875], ["O", 0.9788, 0.8109, 0.4457], ["O", 0.1162, 0.1788, 0.9564], ["Si", 0.1984, 0.6642, 0.3774], ["Si", 0.0812, 0.2017, 0.8221], ["O", 0.9815, 0.338, 0.0387], ["O", 0.9947, 0.9257, 0.9539], ["Si", 0.1668, 0.4332, 0.7702], ["Si", 0.0937, 0.4384, 0.3287], ["Si", 0.0208, 0.9587, 0.0829], ["O", 0.8643, 0.4511, 0.1948], ["Al", 0.6493, 0.9676, 0.8936], ["Al", 0.4872, 0.2757, 0.5787], ["Si", 0.082, 0.9677, 0.6914], ["O", 0.6587, 0.3068, 0.9443], ["O", 0.3709, 0.635, 0.8574], ["O", 0.757, 0.4141, 0.3781], ["O", 0.1624, 0.2966, 0.7593], ["Al", 0.439, 0.5527, 0.4478], ["O", 0.9701, 0.8984, 0.722], ["O", 0.5271, 0.6198, 0.3535], ["Si", 0.742, 0.4674, 0.2516], ["Al", 0.4526, 0.7027, 0.7192], ["O", 0.2056, 0.3584, 0.3278], ["O", 0.706, 0.2793, 0.7172], ["O", 0.7509, 0.9102, 0.7828], ["O", 0.1573, 0.6879, 0.7848], ["Al", 0.9456, 0.3884, 0.8887], ["Si", 0.2463, 0.2589, 0.2331], ["O", 0.7873, 0.0811, 0.6406], ["Si", 0.8276, 0.8393, 0.194], ["Si", 0.8431, 0.6603, 0.9869], ["N", 0.7841, 0.7557, 0.0858], ["O", 0.9841, 0.3765, 0.389], ["O", 0.6232, 0.475, 0.7858], ["O", 0.7647, 0.0216, 0.9729], ["O", 0.2937, 0.8385, 0.906], ["O", 0.8307, 0.2578, 0.5192], ["Si", 0.402, 0.0465, 0.3001], ["O", 0.1747, 0.7488, 0.4995], ["Si", 0.5757, 0.048, 0.493], ["Si", 0.6822, 0.6014, 0.7924], ["N", 0.9497, 0.0932, 0.0994], ["O", 0.667, 0.0017, 0.3951], ["O", 0.392, 0.2241, 0.9205], ["O", 0.4387, 0.4347, 0.9834], ["O", 0.9563, 0.8754, 0.1742], ["Si", 0.2079, 0.8885, 0.2451], ["O", 0.5967, 0.8482, 0.966], ["Si", 0.3597, 0.4831, 0.6324], ["Al", 0.1413, 0.6467, 0.6357], ["O", 0.8069, 0.8064, 0.325], ["Si", 0.373, 0.4898, 0.878], ["N", 0.6059, 0.1858, 0.5308], ["Si", 0.6995, 0.3658, 0.8251], ["O", 0.0877, 0.091, 0.7461], ["O", 0.1965, 0.8998, 0.7209], ["O", 0.7942, 0.8687, 0.5551], ["O", 0.1387, 0.9376, 0.3539], ["Si", 0.5954, 0.6781, 0.2524], ["O", 0.7513, 0.9691, 0.1878], ["O", 0.1934, 0.7494, 0.2681], ["Si", 0.6463, 0.7345, 0.0226], ["O", 0.818, 0.6596, 0.4922], ["O", 0.0438, 0.4854, 0.8192], ["O", 0.3422, 0.0415, 0.8107], ["O", 0.5149, 0.2524, 0.1012], ["Si", 0.8035, 0.079, 0.0891], ["O", 0.6583, 0.3991, 0.1657], ["O", 0.9972, 0.6419, 0.628], ["Al", 0.0481, 0.6258, 0.9003], ["O", 0.5575, 0.0736, 0.8501], ["O", 0.7941, 0.6135, 0.7129], ["Si", 0.7357, 0.9529, 0.6462], ["O", 0.6029, 0.8177, 0.2712], ["O", 0.8141, 0.4301, 0.8567], ["O", 0.1516, 0.9413, 0.1279], ["Si", 0.628, 0.9536, 0.2727], ["O", 0.7123, 0.6013, 0.2543], ["O", 0.4413, 0.2122, 0.7025], ["Si", 0.407, 0.3036, 0.0321], ["O", 0.301, 0.3193, 0.1167], ["N", 0.2156, 0.5043, 0.6524]]}, "structure_after_r2scan": {"lattice_angstrom": [[12.16, 0.28, 0.044], [0.28, 11.64, 0.166], [0.044, 0.166, 11.33]], "sites_fractional": [["O", 0.6061, 0.9616, 0.6058], ["Si", 0.0395, 0.1999, 0.0599], ["Si", 0.1092, 0.8642, 0.4711], ["Al", 0.9061, 0.8795, 0.8408], ["O", 0.1597, 0.6504, 0.9906], ["O", 0.7385, 0.1997, 0.1318], ["O", 0.4158, 0.4373, 0.7547], ["O", 0.458, 0.0241, 0.4342], ["O", 0.5733, 0.7056, 0.743], ["Si", 0.8609, 0.7946, 0.4587], ["N", 0.7113, 0.6526, 0.9226], ["Si", 0.8644, 0.3775, 0.4721], ["O", 0.9541, 0.2754, 0.8031], ["N", 0.3196, 0.1434, 0.2827], ["Si", 0.6435, 0.2977, 0.0908], ["Si", 0.3086, 0.9123, 0.8176], ["O", 0.5215, 0.0199, 0.2167], ["Si", 0.8777, 0.5942, 0.607], ["N", 0.9383, 0.5539, 0.0016], ["Si", 0.4475, 0.1353, 0.8252], ["O", 0.1061, 0.5557, 0.3814], ["O", 0.8774, 0.4583, 0.5841], ["O", 0.2451, 0.4418, 0.8898], ["O", 0.3404, 0.9129, 0.2582], ["O", 0.1452, 0.9361, 0.5786], ["O", 0.4056, 0.6147, 0.5967], ["Si", 0.725, 0.2055, 0.6033], ["O", 0.0624, 0.4617, 0.1917], ["Si", 0.9589, 0.454, 0.1095], ["N", 0.4293, 0.4105, 0.5225], ["O", 0.3148, 0.5867, 0.3764], ["O", 0.3608, 0.8319, 0.7155], ["Si", 0.2423, 0.7039, 0.8965], ["O", 0.5671, 0.6888, 0.1151], ["O", 0.1242, 0.2128, 0.1634], ["O", 0.9239, 0.7281, 0.8793], ["O", 0.9836, 0.8373, 0.4608], ["O", 0.0975, 0.1645, 0.9353], ["Si", 0.1997, 0.6502, 0.3669], ["Si", 0.0687, 0.2058, 0.7976], ["O", 0.9773, 0.3331, 0.0297], ["O", 0.9911, 0.9257, 0.9505], ["Si", 0.1716, 0.4264, 0.7717], ["Si", 0.0868, 0.428, 0.3301], ["Si", 0.02, 0.9572, 0.0816], ["O", 0.8529, 0.4368, 0.1871], ["Al", 0.6627, 0.9827, 0.8954], ["Al", 0.4825, 0.2724, 0.5794], ["Si", 0.0881, 0.974, 0.701], ["O", 0.658, 0.323, 0.9502], ["O", 0.3597, 0.6256, 0.8553], ["O", 0.7609, 0.4225, 0.3898], ["O", 0.1628, 0.2921, 0.7511], ["Al", 0.4384, 0.5517, 0.4407], ["O", 0.9779, 0.9061, 0.7144], ["O", 0.528, 0.6254, 0.3545], ["Si", 0.7407, 0.468, 0.2562], ["Al", 0.4368, 0.7051, 0.7152], ["O", 0.192, 0.3399, 0.3275], ["O", 0.6961, 0.2865, 0.717], ["O", 0.758, 0.9086, 0.787], ["O", 0.1561, 0.6986, 0.7815], ["Al", 0.9413, 0.4011, 0.8782], ["Si", 0.2409, 0.2464, 0.2287], ["O", 0.7784, 0.0794, 0.6425], ["Si", 0.8325, 0.8413, 0.1896], ["Si", 0.8411, 0.6635, 0.9774], ["N", 0.7881, 0.7585, 0.0826], ["O", 0.9806, 0.3752, 0.3982], ["O", 0.6221, 0.4905, 0.7804], ["O", 0.7734, 0.0409, 0.9662], ["O", 0.2957, 0.8217, 0.9311], ["O", 0.8256, 0.2561, 0.5248], ["Si", 0.4026, 0.0329, 0.2965], ["O", 0.1704, 0.7281, 0.4942], ["Si", 0.5766, 0.0491, 0.4912], ["Si", 0.6729, 0.618, 0.7833], ["N", 0.9493, 0.0939, 0.1023], ["O", 0.6678, 0.0111, 0.3886], ["O", 0.4017, 0.2221, 0.9277], ["O", 0.4372, 0.4333, 0.9911], ["O", 0.9578, 0.8707, 0.1724], ["Si", 0.2123, 0.8857, 0.2417], ["O", 0.6064, 0.8698, 0.9741], ["Si", 0.3599, 0.4817, 0.63], ["Al", 0.1373, 0.6407, 0.6363], ["O", 0.8179, 0.8128, 0.3263], ["Si", 0.3697, 0.4813, 0.8794], ["N", 0.6027, 0.1869, 0.5303], ["Si", 0.6975, 0.3777, 0.8234], ["O", 0.0621, 0.11, 0.7009], ["O", 0.1818, 0.9505, 0.7974], ["O", 0.7941, 0.8624, 0.5589], ["O", 0.1467, 0.9337, 0.3563], ["Si", 0.6009, 0.6832, 0.255], ["O", 0.7531, 0.9721, 0.182], ["O", 0.1929, 0.7457, 0.2597], ["Si", 0.6528, 0.7473, 0.0219], ["O", 0.8506, 0.6591, 0.4815], ["O", 0.0531, 0.4854, 0.8216], ["O", 0.3746, 0.0227, 0.8421], ["O", 0.5214, 0.2542, 0.113], ["Si", 0.808, 0.0874, 0.0896], ["O", 0.6508, 0.4039, 0.1804], ["O", 0.9968, 0.633, 0.6445], ["Al", 0.0463, 0.6258, 0.8985], ["O", 0.5735, 0.0899, 0.8443], ["O", 0.7802, 0.6304, 0.698], ["Si", 0.7347, 0.9507, 0.6467], ["O", 0.6174, 0.8196, 0.2783], ["O", 0.8092, 0.4372, 0.8494], ["O", 0.1481, 0.9414, 0.1245], ["Si", 0.6312, 0.9565, 0.2676], ["O", 0.7155, 0.6044, 0.257], ["O", 0.4278, 0.2001, 0.6987], ["Si", 0.4126, 0.3005, 0.0416], ["O", 0.3047, 0.317, 0.1219], ["N", 0.2202, 0.5028, 0.6532]]}, "run_times": ["r²SCAN and HSE06 on the channel's crystal in our DFT code (4 atoms): 11 s on 16 vCPUs (Intel Xeon).", "melt, quench and vibrations of the glass with PET-MAD, 6 runs (118 atoms): 1,769 to 3,896 s each on 4 vCPUs (AMD EPYC).", "r²SCAN relaxation of the glass in our DFT code, 6 runs (118 atoms): 90 to 330 s each on 16 vCPUs (AMD EPYC, Intel Xeon).", "levels of the glass in our DFT code, once with HSE06 and twice with dielectric-dependent PBE0, 6 runs (118 atoms): 316 to 517 s each on 16 vCPUs (AMD EPYC, Intel Xeon).", "melt and quench of the insulator on the channel with PET-MAD, 10 runs (303 atoms): 811 to 2,519 s each on 16 vCPUs (AMD EPYC, Intel Xeon).", "r²SCAN relaxation of the stack in our DFT code, 10 runs (393 atoms): 406 to 1,847 s each on 16 vCPUs (AMD EPYC, Intel Xeon)."]}